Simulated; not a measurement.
{"formula": "CaLaMg4", "space_group": "Imm2", "property": "plasma frequency and Fermi velocity", "method": {"name": "r²SCAN", "program": "The DFT code and BoltzTraP2 26.3.1", "known_error": "In our tests on 28 metals, its plasma frequencies missed the measured ones by 13% in the median and were mostly too high, most of all in the magnets Fe and FeSn, at 1.7 and 2.6 times the measured."}, "notes": ["BoltzTraP2 interpolated the bands from 531 irreducible k-points. The sums over the Fermi surface are at 300 K, without spin–orbit coupling. The plasma frequency is Drude's, unscreened. All electrons are taken to have one mean free path λ, which isn't calculated. Correlations that make electrons heavier are left out."], "caution": "The crystal's structure or ground state is in some doubt; see the notes after the results.", "values": {"plasma_frequency_eV": 3.33, "rms_fermi_velocity_1e5_m_per_s": 3.53, "resistivity_times_mean_free_path_1e-16_ohm_m2": 17.1, "lowest_plasma_frequency_eV": 2.78, "highest_plasma_frequency_eV": 3.61, "resistivity_times_mean_free_path_along_best_axis_1e-16_ohm_m2": 14.6, "resistivity_times_mean_free_path_along_worst_axis_1e-16_ohm_m2": 22.9}, "structure": {"cell": {"a": 5.253, "b": 7.892, "c": 8.635}, "sites": [["Ca", "2a", 0, 0, 0], ["La", "2b", 0, 0.5, 0.082], ["Mg", "4d", 0, 0.1942, 0.3733], ["Mg", "4d", 0, 0.297, 0.7044]], "relaxed_in": "r²SCAN", "starting_structure": "a calculated one from the Open Quantum Materials Database"}, "ground_state": {"method": "r²SCAN", "program": "dft", "energy_above_hull_meV_per_atom": 97, "magnetic_order": "none"}, "notes_on_the_results": {"notes": ["The plasma frequency is 3.61 eV along a, 3.53 along b and 2.78 along c, with a root mean square of 3.33. On their own k-mesh, these sums have 1.02 states per eV and atom at the Fermi level.", "The resistivity times λ is 14.6 × 10⁻¹⁶ Ω m² along b, 15.8 along a and 22.9 along c, with a harmonic mean of 17.1.", "The remaining notes are on the crystal's structure and ground state.", "Another structure of this formula, one from Alexandria in space group F-43m, lies 92 meV per atom below the crystal."]}, "run_times": {"this_property": ["r²SCAN single point with band energies (6 atoms, 288 k-points, bands at 89 k-points): 41 s on 4 vCPUs (Intel Xeon).", "r²SCAN single point with band energies, 4 runs (6 atoms, 288 k-points): from 14 s (bands at 200 k-points) to 17 s (bands at 531 k-points) on 16 vCPUs, summing to 62 s.", "BoltzTraP2, band interpolation and Boltzmann transport, 3 runs (6 atoms, 5 bands): from 3 s (89 irreducible k-points) to 5 s (531 irreducible k-points) on 4 vCPUs (AMD EPYC), summing to 12 s.", "Together these used 20 vCPU-minutes."]}}